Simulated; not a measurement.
{"material": "amorphous Sn₀.₆Zr₀.₄O₂ on 4H-SiC", "family": "amorphous insulators on GaN and silicon carbide", "design": {"channel": "4H-SiC", "host": "Sn", "guest": "Zr", "share": 0.4, "nitrogen": 0}, "what": "one periodic stack of amorphous Sn₀.₆Zr₀.₄O₂ and 4H-SiC(0001), with two interfaces", "formula": "Sn20Zr13C120H24O78Si120", "method": "Quenched from the melt with the learned potential PET-MAD, and partly relaxed in r²SCAN with the channel's inner planes held. The barriers use this stack's line-up, HSE06 edges for the channel, and dielectric-dependent PBE0 edges for the vibrating glass. The channel is two mirrored halves, whose backs are capped with hydrogen and face each other across a gap.", "check_against_measurements": {"summary": "Barriers for holes were compared with 18 photoemission values from three groups, mostly of simple oxides on GaN. A change of insulator within one group's values was 0.63 eV off, against 1.03 eV for predicting no change, but among the metal oxides alone it was hardly better than predicting no change. Barriers for electrons failed the same check (1.6 eV off, no better than no change), and oxynitrides, the interface's own dipole and the other properties are unchecked.", "properties": {"barrier for holes": {"bar": "missed, with an error in a change of 0.63 eV, where 0.5 was allowed and predicting no change gives 1.03", "least_change_taken_as_resolved": "0.65 eV"}}, "failed": {"barrier for electrons": "an error in a change of 1.63 eV, against a bar of 0.50 and 1.60 for predicting no change"}}, "known_limit": "Against 12 measured cases on GaN and SiC, ten of this method's conduction edges were within about 0.8 eV, as often high as low. MgO's was about 3 eV too low, and that of an oxide of Al and Ti 1.5 eV too high. So a change in the barrier for electrons between insulators was no better than predicting none.", "caveats": ["By our own rule, a cell is partly crystallised if its cations' strongest Bragg peak is over half a perfect crystal's. Glassy ones have 0.15 to 0.4 of it, and some lie between.", "The hybrid's gaps of these glasses can miss those of real films by about 2 eV either way. Silica's is 9.9 eV against a measured 8.9 (Afanas'ev and Stesmans, 2000), and MgO's barriers on GaN are 2.3 eV for holes and 0.1 for electrons, against a measured 1.2 and 2.8 (Supardan and colleagues, 2019)."], "quench_ps": 13.8, "partly_crystallised": false, "strongest_bragg_peak_of_the_cations": 0.308, "barriers_ev": {"electrons": -0.448, "holes": 1.579}, "r2scan_gap_at_one_k_point_ev": 0.003, "largest_force_left_ev_angstrom": 0.118, "structure_from_learned_potential": {"lattice_angstrom": [[9.228, 5.328, 0.0], [-9.228, 5.328, 0.0], [0.0, 0.0, 45.949]], "sites_fractional": [["Si", 0.9952, 0.4999, 0.597], ["Si", 0.1608, 0.8327, 0.5955], ["Si", 0.9945, 0.9998, 0.5992], ["Si", 0.1662, 0.3327, 0.5976], ["Si", 0.3322, 0.6674, 0.5964], ["Si", 0.3325, 0.1681, 0.5974], ["Si", 0.4997, 0.5013, 0.5979], ["Si", 0.6634, 0.8338, 0.5966], ["Si", 0.4968, 0.9995, 0.5967], ["Si", 0.6672, 0.3319, 0.5983], ["Si", 0.8294, 0.6664, 0.5965], ["Si", 0.831, 0.1681, 0.5974], ["C", 0.1649, 0.6667, 0.5827], ["C", 0.3298, 0.0002, 0.5829], ["C", 0.1634, 0.1647, 0.5836], ["C", 0.3328, 0.5004, 0.5832], ["C", 0.4975, 0.8334, 0.5822], ["C", 0.5001, 0.3349, 0.5838], ["C", 0.6635, 0.6666, 0.5828], ["C", 0.831, 0.0004, 0.5834], ["C", 0.6636, 0.1652, 0.5826], ["C", 0.8304, 0.5002, 0.5824], ["C", 0.9961, 0.8348, 0.5829], ["C", 0.0003, 0.3349, 0.5833], ["Si", 0.1663, 0.6663, 0.5419], ["Si", 0.3328, 0.0004, 0.542], ["Si", 0.1656, 0.1658, 0.5425], ["Si", 0.3333, 0.5, 0.5422], ["Si", 0.4998, 0.8335, 0.5418], ["Si", 0.5004, 0.3339, 0.5425], ["Si", 0.6658, 0.6662, 0.542], ["Si", 0.8331, 0.0002, 0.5424], ["Si", 0.6661, 0.1664, 0.5422], ["Si", 0.8325, 0.4997, 0.542], ["Si", 0.9993, 0.834, 0.542], ["Si", 0.0001, 0.3336, 0.5423], ["C", 0.1667, 0.5, 0.528], ["C", 0.3333, 0.8333, 0.528], ["C", 0.1667, 1.0, 0.528], ["C", 0.3333, 0.3333, 0.528], ["C", 0.5, 0.6667, 0.528], ["C", 0.5, 0.1667, 0.528], ["C", 0.6667, 0.5, 0.528], ["C", 0.8333, 0.8333, 0.528], ["C", 0.6667, 1.0, 0.528], ["C", 0.8333, 0.3333, 0.528], ["C", 0.0, 0.6667, 0.528], ["C", 0.0, 0.1667, 0.528], ["Si", 0.1667, 0.5, 0.4868], ["Si", 0.3333, 0.8333, 0.4868], ["Si", 0.1667, 1.0, 0.4868], ["Si", 0.3333, 0.3333, 0.4868], ["Si", 0.5, 0.6667, 0.4868], ["Si", 0.5, 0.1667, 0.4868], ["Si", 0.6667, 0.5, 0.4868], ["Si", 0.8333, 0.8333, 0.4868], ["Si", 0.6667, 1.0, 0.4868], ["Si", 0.8333, 0.3333, 0.4868], ["Si", 0.0, 0.6667, 0.4868], ["Si", 0.0, 0.1667, 0.4868], ["C", 0.1667, 0.6667, 0.4731], ["C", 0.3333, 0.0, 0.4731], ["C", 0.1667, 0.1667, 0.4731], ["C", 0.3333, 0.5, 0.4731], ["C", 0.5, 0.8333, 0.4731], ["C", 0.5, 0.3333, 0.4731], ["C", 0.6667, 0.6667, 0.4731], ["C", 0.8333, 0.0, 0.4731], ["C", 0.6667, 0.1667, 0.4731], ["C", 0.8333, 0.5, 0.4731], ["C", 0.0, 0.8333, 0.4731], ["C", 0.0, 0.3333, 0.4731], ["Si", 0.1667, 0.6667, 0.432], ["Si", 0.3333, 0.0, 0.432], ["Si", 0.1667, 0.1667, 0.432], ["Si", 0.3333, 0.5, 0.432], ["Si", 0.5, 0.8333, 0.432], ["Si", 0.5, 0.3333, 0.432], ["Si", 0.6667, 0.6667, 0.432], ["Si", 0.8333, 0.0, 0.432], ["Si", 0.6667, 0.1667, 0.432], ["Si", 0.8333, 0.5, 0.432], ["Si", 0.0, 0.8333, 0.432], ["Si", 0.0, 0.3333, 0.432], ["C", 1.0, 0.5, 0.4184], ["C", 0.1667, 0.8333, 0.4184], ["C", 0.0, 0.0, 0.4184], ["C", 0.1667, 0.3333, 0.4184], ["C", 0.3333, 0.6667, 0.4184], ["C", 0.3333, 0.1667, 0.4184], ["C", 0.5, 0.5, 0.4184], ["C", 0.6667, 0.8333, 0.4184], ["C", 0.5, 1.0, 0.4184], ["C", 0.6667, 0.3333, 0.4184], ["C", 0.8333, 0.6667, 0.4184], ["C", 0.8333, 0.1667, 0.4184], ["Si", 1.0, 0.5, 0.3772], ["Si", 0.1667, 0.8333, 0.3772], ["Si", 0.0, 0.0, 0.3772], ["Si", 0.1667, 0.3333, 0.3772], ["Si", 0.3333, 0.6667, 0.3772], ["Si", 0.3333, 0.1667, 0.3772], ["Si", 0.5, 0.5, 0.3772], ["Si", 0.6667, 0.8333, 0.3772], ["Si", 0.5, 1.0, 0.3772], ["Si", 0.6667, 0.3333, 0.3772], ["Si", 0.8333, 0.6667, 0.3772], ["Si", 0.8333, 0.1667, 0.3772], ["C", 0.1667, 0.6667, 0.3635], ["C", 0.3333, 0.0, 0.3635], ["C", 0.1667, 0.1667, 0.3635], ["C", 0.3333, 0.5, 0.3635], ["C", 0.5, 0.8333, 0.3635], ["C", 0.5, 0.3333, 0.3635], ["C", 0.6667, 0.6667, 0.3635], ["C", 0.8333, 0.0, 0.3635], ["C", 0.6667, 0.1667, 0.3635], ["C", 0.8333, 0.5, 0.3635], ["C", 0.0, 0.8333, 0.3635], ["C", 0.0, 0.3333, 0.3635], ["H", 0.1667, 0.6667, 0.3402], ["H", 0.3333, 0.0, 0.3402], ["H", 0.1667, 0.1667, 0.3402], ["H", 0.3333, 0.5, 0.3402], ["H", 0.5, 0.8333, 0.3402], ["H", 0.5, 0.3333, 0.3402], ["H", 0.6667, 0.6667, 0.3402], ["H", 0.8333, 0.0, 0.3402], ["H", 0.6667, 0.1667, 0.3402], ["H", 0.8333, 0.5, 0.3402], ["H", 0.0, 0.8333, 0.3402], ["H", 0.0, 0.3333, 0.3402], ["Si", 0.0019, 0.5048, 0.0003], ["Si", 0.169, 0.8395, 0.0006], ["Si", 0.0, 0.0009, 0.9988], ["Si", 0.1605, 0.33, 0.9996], ["Si", 0.3385, 0.6698, 0.9983], ["Si", 0.3341, 0.1709, 0.0007], ["Si", 0.4989, 0.5052, 0.0014], ["Si", 0.6669, 0.84, 0.9984], ["Si", 0.5006, 0.005, 0.9989], ["Si", 0.6668, 0.3412, 0.9983], ["Si", 0.8374, 0.6726, 0.9987], ["Si", 0.8325, 0.1734, 0.998], ["C", 0.1709, 0.6714, 0.013], ["C", 0.3359, 0.0051, 0.0141], ["C", 0.1661, 0.1667, 0.0141], ["C", 0.3298, 0.5001, 0.0137], ["C", 0.5017, 0.8386, 0.0134], ["C", 0.5008, 0.3383, 0.0138], ["C", 0.6684, 0.673, 0.013], ["C", 0.8336, 0.0052, 0.0123], ["C", 0.6662, 0.1727, 0.0127], ["C", 0.8333, 0.5041, 0.0135], ["C", 0.001, 0.8366, 0.0142], ["C", 0.9978, 0.3357, 0.0139], ["Si", 0.1678, 0.6674, 0.0542], ["Si", 0.3339, 0.0008, 0.0547], ["Si", 0.1663, 0.1663, 0.0546], ["Si", 0.3322, 0.4999, 0.0545], ["Si", 0.5004, 0.8343, 0.0542], ["Si", 0.5004, 0.334, 0.0547], ["Si", 0.6674, 0.6684, 0.0542], ["Si", 0.8332, 0.001, 0.0538], ["Si", 0.6668, 0.1679, 0.0539], ["Si", 0.833, 0.5005, 0.0543], ["Si", 1.0, 0.8338, 0.0546], ["Si", 0.9992, 0.3333, 0.0545], ["C", 0.1667, 0.5, 0.0684], ["C", 0.3333, 0.8333, 0.0684], ["C", 0.1667, 1.0, 0.0684], ["C", 0.3333, 0.3333, 0.0684], ["C", 0.5, 0.6667, 0.0684], ["C", 0.5, 0.1667, 0.0684], ["C", 0.6667, 0.5, 0.0684], ["C", 0.8333, 0.8333, 0.0684], ["C", 0.6667, 1.0, 0.0684], ["C", 0.8333, 0.3333, 0.0684], ["C", 0.0, 0.6667, 0.0684], ["C", 0.0, 0.1667, 0.0684], ["Si", 0.1667, 0.5, 0.1096], ["Si", 0.3333, 0.8333, 0.1096], ["Si", 0.1667, 1.0, 0.1096], ["Si", 0.3333, 0.3333, 0.1096], ["Si", 0.5, 0.6667, 0.1096], ["Si", 0.5, 0.1667, 0.1096], ["Si", 0.6667, 0.5, 0.1096], ["Si", 0.8333, 0.8333, 0.1096], ["Si", 0.6667, 1.0, 0.1096], ["Si", 0.8333, 0.3333, 0.1096], ["Si", 0.0, 0.6667, 0.1096], ["Si", 0.0, 0.1667, 0.1096], ["C", 0.1667, 0.6667, 0.1233], ["C", 0.3333, 0.0, 0.1233], ["C", 0.1667, 0.1667, 0.1233], ["C", 0.3333, 0.5, 0.1233], ["C", 0.5, 0.8333, 0.1233], ["C", 0.5, 0.3333, 0.1233], ["C", 0.6667, 0.6667, 0.1233], ["C", 0.8333, 0.0, 0.1233], ["C", 0.6667, 0.1667, 0.1233], ["C", 0.8333, 0.5, 0.1233], ["C", 0.0, 0.8333, 0.1233], ["C", 0.0, 0.3333, 0.1233], ["Si", 0.1667, 0.6667, 0.1644], ["Si", 0.3333, 0.0, 0.1644], ["Si", 0.1667, 0.1667, 0.1644], ["Si", 0.3333, 0.5, 0.1644], ["Si", 0.5, 0.8333, 0.1644], ["Si", 0.5, 0.3333, 0.1644], ["Si", 0.6667, 0.6667, 0.1644], ["Si", 0.8333, 0.0, 0.1644], ["Si", 0.6667, 0.1667, 0.1644], ["Si", 0.8333, 0.5, 0.1644], ["Si", 0.0, 0.8333, 0.1644], ["Si", 0.0, 0.3333, 0.1644], ["C", 1.0, 0.5, 0.178], ["C", 0.1667, 0.8333, 0.178], ["C", 0.0, 0.0, 0.178], ["C", 0.1667, 0.3333, 0.178], ["C", 0.3333, 0.6667, 0.178], ["C", 0.3333, 0.1667, 0.178], ["C", 0.5, 0.5, 0.178], ["C", 0.6667, 0.8333, 0.178], ["C", 0.5, 1.0, 0.178], ["C", 0.6667, 0.3333, 0.178], ["C", 0.8333, 0.6667, 0.178], ["C", 0.8333, 0.1667, 0.178], ["Si", 1.0, 0.5, 0.2192], ["Si", 0.1667, 0.8333, 0.2192], ["Si", 0.0, 0.0, 0.2192], ["Si", 0.1667, 0.3333, 0.2192], ["Si", 0.3333, 0.6667, 0.2192], ["Si", 0.3333, 0.1667, 0.2192], ["Si", 0.5, 0.5, 0.2192], ["Si", 0.6667, 0.8333, 0.2192], ["Si", 0.5, 1.0, 0.2192], ["Si", 0.6667, 0.3333, 0.2192], ["Si", 0.8333, 0.6667, 0.2192], ["Si", 0.8333, 0.1667, 0.2192], ["C", 0.1667, 0.6667, 0.2329], ["C", 0.3333, 0.0, 0.2329], ["C", 0.1667, 0.1667, 0.2329], ["C", 0.3333, 0.5, 0.2329], ["C", 0.5, 0.8333, 0.2329], ["C", 0.5, 0.3333, 0.2329], ["C", 0.6667, 0.6667, 0.2329], ["C", 0.8333, 0.0, 0.2329], ["C", 0.6667, 0.1667, 0.2329], ["C", 0.8333, 0.5, 0.2329], ["C", 0.0, 0.8333, 0.2329], ["C", 0.0, 0.3333, 0.2329], ["H", 0.1667, 0.6667, 0.2562], ["H", 0.3333, 0.0, 0.2562], ["H", 0.1667, 0.1667, 0.2562], ["H", 0.3333, 0.5, 0.2562], ["H", 0.5, 0.8333, 0.2562], ["H", 0.5, 0.3333, 0.2562], ["H", 0.6667, 0.6667, 0.2562], ["H", 0.8333, 0.0, 0.2562], ["H", 0.6667, 0.1667, 0.2562], ["H", 0.8333, 0.5, 0.2562], ["H", 0.0, 0.8333, 0.2562], ["H", 0.0, 0.3333, 0.2562], ["O", 0.1331, 0.2994, 0.9656], ["O", 0.1549, 0.0108, 0.9208], ["O", 0.6791, 0.328, 0.6328], ["O", 0.8266, 0.674, 0.6316], ["Zr", 0.9911, 0.7899, 0.9298], ["O", 0.4944, 0.505, 0.6342], ["O", 0.3604, 0.5072, 0.682], ["O", 0.7942, 0.506, 0.7864], ["Sn", 0.5131, 0.6699, 0.9354], ["Zr", 0.1775, 0.5082, 0.7003], ["Zr", 0.6689, 0.8548, 0.8572], ["O", 0.5325, 0.0007, 0.7354], ["O", 0.897, 0.0843, 0.9145], ["Sn", 0.9864, 0.0581, 0.8061], ["Sn", 0.4441, 0.1042, 0.7137], ["O", 0.6282, 0.8289, 0.9055], ["O", 0.9442, 0.3233, 0.8419], ["O", 0.1397, 0.1523, 0.6841], ["Zr", 0.3656, 0.277, 0.8476], ["O", 0.3815, 0.4547, 0.8605], ["O", 0.9811, 0.9959, 0.6346], ["O", 0.6603, 0.8456, 0.9623], ["O", 0.4818, 0.3409, 0.8113], ["O", 0.3397, 0.9493, 0.7967], ["Sn", 0.6273, 0.9671, 0.7005], ["O", 0.142, 0.7628, 0.8496], ["O", 0.5918, 0.3499, 0.8656], ["O", 0.5003, 0.5095, 0.9657], ["O", 0.594, 0.5434, 0.9145], ["O", 0.4978, 0.0082, 0.9632], ["O", 0.3068, 0.349, 0.9224], ["O", 0.3965, 0.261, 0.7079], ["Sn", 0.3301, 0.9967, 0.9362], ["O", 0.1852, 0.332, 0.6326], ["O", 0.6145, 0.8592, 0.8143], ["O", 0.9605, 0.7065, 0.7477], ["O", 0.4812, 0.9893, 0.6317], ["O", 0.3611, 0.6701, 0.9637], ["O", 0.0953, 0.5732, 0.7978], ["Sn", 0.1236, 0.8054, 0.7163], ["O", 0.8822, 0.3374, 0.7466], ["O", 0.1491, 0.6357, 0.7334], ["Sn", 0.9536, 0.2002, 0.7494], ["Sn", 0.0343, 0.5383, 0.8384], ["O", 0.1428, 0.6805, 0.6795], ["O", 0.8178, 0.1778, 0.9626], ["O", 0.8403, 0.085, 0.7838], ["Zr", 0.8036, 0.2948, 0.6645], ["O", 0.1495, 0.8214, 0.6314], ["O", 0.9959, 0.8699, 0.8029], ["O", 0.0273, 0.3693, 0.9062], ["Zr", 0.8811, 0.389, 0.9316], ["O", 0.999, 0.5035, 0.9654], ["O", 0.4506, 0.1869, 0.9124], ["Sn", 0.5189, 0.9719, 0.8125], ["O", 0.9991, 0.9947, 0.9637], ["O", 0.6571, 0.8291, 0.6318], ["O", 0.9671, 0.0378, 0.7261], ["Sn", 0.8114, 0.7168, 0.7764], ["O", 0.3398, 0.6765, 0.6324], ["Sn", 0.3188, 0.8392, 0.6552], ["Zr", 0.5535, 0.1318, 0.8773], ["O", 0.8278, 0.104, 0.6884], ["O", 0.1968, 0.5686, 0.8637], ["O", 0.4672, 0.8967, 0.8546], ["O", 0.177, 0.119, 0.8267], ["O", 0.2358, 0.003, 0.7375], ["O", 0.6938, 0.8168, 0.6891], ["Zr", 0.688, 0.0222, 0.9275], ["O", 0.3442, 0.177, 0.9648], ["O", 0.7079, 0.2183, 0.9136], ["O", 0.4604, 0.9547, 0.9084], ["O", 0.8518, 0.6856, 0.964], ["O", 0.3384, 0.1806, 0.6327], ["Sn", 0.9304, 0.1886, 0.8734], ["O", 0.8797, 0.7868, 0.8969], ["O", 0.6072, 0.1453, 0.686], ["O", 0.6758, 0.6767, 0.8531], ["Sn", 0.7443, 0.5842, 0.8817], ["O", 0.154, 0.3499, 0.7296], ["Zr", 0.3092, 0.3046, 0.6611], ["O", 0.6627, 0.3559, 0.9625], ["Sn", 0.9536, 0.6442, 0.6586], ["O", 0.118, 0.1812, 0.7721], ["O", 0.9845, 0.5041, 0.632], ["O", 0.1319, 0.2225, 0.8801], ["Sn", 0.2409, 0.4393, 0.8903], ["O", 0.1755, 0.8562, 0.9656], ["Sn", 0.6773, 0.3824, 0.8212], ["Zr", 0.1013, 0.1608, 0.9316], ["O", 0.834, 0.1795, 0.6318], ["O", 0.8279, 0.478, 0.6828], ["Sn", 0.1938, 0.9366, 0.8256], ["O", 0.8443, 0.5341, 0.8458], ["O", 0.8685, 0.5448, 0.9107], ["O", 0.4453, 0.7998, 0.6827], ["O", 0.1759, 0.7895, 0.9134], ["Sn", 0.4929, 0.3545, 0.9374], ["Zr", 0.1908, 0.1694, 0.7297], ["Sn", 0.5237, 0.6813, 0.6603], ["O", 0.7111, 0.0636, 0.8764], ["Sn", 0.9782, 0.5353, 0.7627], ["O", 0.351, 0.0693, 0.8575], ["Zr", 0.9265, 0.9813, 0.6774], ["Zr", 0.2957, 0.7724, 0.8829], ["O", 0.3532, 0.6379, 0.9071], ["O", 0.2952, 0.9503, 0.688], ["O", 0.6306, 0.1753, 0.8285], ["O", 0.8819, 0.0148, 0.8451], ["O", 0.0168, 0.3772, 0.6801], ["O", 0.983, 0.8163, 0.6868]]}, "structure_after_r2scan": {"lattice_angstrom": [[9.228, 5.328, 0.0], [-9.228, 5.328, 0.0], [0.0, 0.0, 45.949]], "sites_fractional": [["Si", 0.997, 0.498, 0.5966], ["Si", 0.1632, 0.8308, 0.596], ["Si", 0.9973, 0.9983, 0.6004], ["Si", 0.1665, 0.3314, 0.5967], ["Si", 0.334, 0.6658, 0.5963], ["Si", 0.3342, 0.1665, 0.5966], ["Si", 0.5014, 0.4997, 0.597], ["Si", 0.6644, 0.8321, 0.5964], ["Si", 0.4978, 0.9976, 0.5968], ["Si", 0.6679, 0.3314, 0.5977], ["Si", 0.8319, 0.6657, 0.5968], ["Si", 0.8319, 0.1659, 0.5984], ["C", 0.1655, 0.6642, 0.5829], ["C", 0.3302, 0.9978, 0.5829], ["C", 0.1634, 0.1625, 0.5835], ["C", 0.3331, 0.4984, 0.583], ["C", 0.498, 0.8316, 0.582], ["C", 0.5006, 0.3328, 0.5832], ["C", 0.6653, 0.6648, 0.5828], ["C", 0.8324, 0.9987, 0.584], ["C", 0.6642, 0.1629, 0.5829], ["C", 0.8311, 0.4984, 0.5824], ["C", 0.9978, 0.8331, 0.5834], ["C", 0.999, 0.3313, 0.5834], ["Si", 0.1668, 0.6664, 0.5419], ["Si", 0.3331, 1.0, 0.5419], ["Si", 0.1657, 0.1655, 0.5424], ["Si", 0.3338, 0.5002, 0.5419], ["Si", 0.5002, 0.8337, 0.5416], ["Si", 0.501, 0.334, 0.5421], ["Si", 0.6667, 0.6664, 0.5419], ["Si", 0.8341, 0.0006, 0.5426], ["Si", 0.6667, 0.1664, 0.5422], ["Si", 0.833, 0.5, 0.5419], ["Si", 0.0, 0.8343, 0.5422], ["Si", 0.0, 0.3332, 0.5422], ["C", 0.1667, 0.5, 0.528], ["C", 0.3333, 0.8333, 0.528], ["C", 0.1667, 1.0, 0.528], ["C", 0.3333, 0.3333, 0.528], ["C", 0.5, 0.6667, 0.528], ["C", 0.5, 0.1667, 0.528], ["C", 0.6667, 0.5, 0.528], ["C", 0.8333, 0.8333, 0.528], ["C", 0.6667, 1.0, 0.528], ["C", 0.8333, 0.3333, 0.528], ["C", 0.0, 0.6667, 0.528], ["C", 0.0, 0.1667, 0.528], ["Si", 0.1667, 0.5, 0.4868], ["Si", 0.3333, 0.8333, 0.4868], ["Si", 0.1667, 1.0, 0.4868], ["Si", 0.3333, 0.3333, 0.4868], ["Si", 0.5, 0.6667, 0.4868], ["Si", 0.5, 0.1667, 0.4868], ["Si", 0.6667, 0.5, 0.4868], ["Si", 0.8333, 0.8333, 0.4868], ["Si", 0.6667, 1.0, 0.4868], ["Si", 0.8333, 0.3333, 0.4868], ["Si", 0.0, 0.6667, 0.4868], ["Si", 0.0, 0.1667, 0.4868], ["C", 0.1667, 0.6667, 0.4731], ["C", 0.3333, 0.0, 0.4731], ["C", 0.1667, 0.1667, 0.4731], ["C", 0.3333, 0.5, 0.4731], ["C", 0.5, 0.8333, 0.4731], ["C", 0.5, 0.3333, 0.4731], ["C", 0.6667, 0.6667, 0.4731], ["C", 0.8333, 0.0, 0.4731], ["C", 0.6667, 0.1667, 0.4731], ["C", 0.8333, 0.5, 0.4731], ["C", 0.0, 0.8333, 0.4731], ["C", 0.0, 0.3333, 0.4731], ["Si", 0.1667, 0.6667, 0.432], ["Si", 0.3333, 0.0, 0.432], ["Si", 0.1667, 0.1667, 0.432], ["Si", 0.3333, 0.5, 0.432], ["Si", 0.5, 0.8333, 0.432], ["Si", 0.5, 0.3333, 0.432], ["Si", 0.6667, 0.6667, 0.432], ["Si", 0.8333, 0.0, 0.432], ["Si", 0.6667, 0.1667, 0.432], ["Si", 0.8333, 0.5, 0.432], ["Si", 0.0, 0.8333, 0.432], ["Si", 0.0, 0.3333, 0.432], ["C", 1.0, 0.5, 0.4184], ["C", 0.1667, 0.8333, 0.4184], ["C", 0.0, 0.0, 0.4184], ["C", 0.1667, 0.3333, 0.4184], ["C", 0.3333, 0.6667, 0.4184], ["C", 0.3333, 0.1667, 0.4184], ["C", 0.5, 0.5, 0.4184], ["C", 0.6667, 0.8333, 0.4184], ["C", 0.5, 1.0, 0.4184], ["C", 0.6667, 0.3333, 0.4184], ["C", 0.8333, 0.6667, 0.4184], ["C", 0.8333, 0.1667, 0.4184], ["Si", 1.0, 0.5, 0.3772], ["Si", 0.1667, 0.8333, 0.3772], ["Si", 0.0, 0.0, 0.3772], ["Si", 0.1667, 0.3333, 0.3772], ["Si", 0.3333, 0.6667, 0.3772], ["Si", 0.3333, 0.1667, 0.3772], ["Si", 0.5, 0.5, 0.3772], ["Si", 0.6667, 0.8333, 0.3772], ["Si", 0.5, 1.0, 0.3772], ["Si", 0.6667, 0.3333, 0.3772], ["Si", 0.8333, 0.6667, 0.3772], ["Si", 0.8333, 0.1667, 0.3772], ["C", 0.1667, 0.6667, 0.3635], ["C", 0.3333, 0.0, 0.3635], ["C", 0.1667, 0.1667, 0.3635], ["C", 0.3333, 0.5, 0.3635], ["C", 0.5, 0.8333, 0.3635], ["C", 0.5, 0.3333, 0.3635], ["C", 0.6667, 0.6667, 0.3635], ["C", 0.8333, 0.0, 0.3635], ["C", 0.6667, 0.1667, 0.3635], ["C", 0.8333, 0.5, 0.3635], ["C", 0.0, 0.8333, 0.3635], ["C", 0.0, 0.3333, 0.3635], ["H", 0.1667, 0.6667, 0.3402], ["H", 0.3333, 0.0, 0.3402], ["H", 0.1667, 0.1667, 0.3402], ["H", 0.3333, 0.5, 0.3402], ["H", 0.5, 0.8333, 0.3402], ["H", 0.5, 0.3333, 0.3402], ["H", 0.6667, 0.6667, 0.3402], ["H", 0.8333, 0.0, 0.3402], ["H", 0.6667, 0.1667, 0.3402], ["H", 0.8333, 0.5, 0.3402], ["H", 0.0, 0.8333, 0.3402], ["H", 0.0, 0.3333, 0.3402], ["Si", 0.0033, 0.5032, 0.9998], ["Si", 0.1699, 0.8368, 0.0005], ["Si", 0.002, 0.0003, 0.9996], ["Si", 0.163, 0.329, 0.999], ["Si", 0.341, 0.6681, 0.9978], ["Si", 0.3348, 0.1681, 0.0004], ["Si", 0.5001, 0.502, 0.001], ["Si", 0.6684, 0.8375, 0.9985], ["Si", 0.5011, 0.0021, 0.999], ["Si", 0.668, 0.3379, 0.9982], ["Si", 0.8389, 0.6707, 0.9984], ["Si", 0.8338, 0.1702, 0.9981], ["C", 0.1713, 0.6682, 0.0128], ["C", 0.3356, 0.002, 0.014], ["C", 0.1674, 0.1652, 0.0141], ["C", 0.3308, 0.4973, 0.0134], ["C", 0.502, 0.8357, 0.0133], ["C", 0.501, 0.335, 0.0136], ["C", 0.6685, 0.6696, 0.0126], ["C", 0.8338, 0.0023, 0.0126], ["C", 0.6667, 0.1692, 0.0127], ["C", 0.8339, 0.5014, 0.0132], ["C", 0.0011, 0.8336, 0.0142], ["C", 0.9987, 0.3335, 0.0135], ["Si", 0.1683, 0.6672, 0.0541], ["Si", 0.3342, 0.0007, 0.0547], ["Si", 0.1672, 0.1668, 0.0546], ["Si", 0.3326, 0.4998, 0.0543], ["Si", 0.5008, 0.8342, 0.0542], ["Si", 0.5007, 0.3339, 0.0546], ["Si", 0.6678, 0.6681, 0.0541], ["Si", 0.8335, 0.0008, 0.054], ["Si", 0.6673, 0.1677, 0.054], ["Si", 0.8336, 0.5005, 0.0542], ["Si", 0.0004, 0.8337, 0.0546], ["Si", 0.9999, 0.3334, 0.0543], ["C", 0.1667, 0.5, 0.0684], ["C", 0.3333, 0.8333, 0.0684], ["C", 0.1667, 1.0, 0.0684], ["C", 0.3333, 0.3333, 0.0684], ["C", 0.5, 0.6667, 0.0684], ["C", 0.5, 0.1667, 0.0684], ["C", 0.6667, 0.5, 0.0684], ["C", 0.8333, 0.8333, 0.0684], ["C", 0.6667, 1.0, 0.0684], ["C", 0.8333, 0.3333, 0.0684], ["C", 0.0, 0.6667, 0.0684], ["C", 0.0, 0.1667, 0.0684], ["Si", 0.1667, 0.5, 0.1096], ["Si", 0.3333, 0.8333, 0.1096], ["Si", 0.1667, 1.0, 0.1096], ["Si", 0.3333, 0.3333, 0.1096], ["Si", 0.5, 0.6667, 0.1096], ["Si", 0.5, 0.1667, 0.1096], ["Si", 0.6667, 0.5, 0.1096], ["Si", 0.8333, 0.8333, 0.1096], ["Si", 0.6667, 1.0, 0.1096], ["Si", 0.8333, 0.3333, 0.1096], ["Si", 0.0, 0.6667, 0.1096], ["Si", 0.0, 0.1667, 0.1096], ["C", 0.1667, 0.6667, 0.1233], ["C", 0.3333, 0.0, 0.1233], ["C", 0.1667, 0.1667, 0.1233], ["C", 0.3333, 0.5, 0.1233], ["C", 0.5, 0.8333, 0.1233], ["C", 0.5, 0.3333, 0.1233], ["C", 0.6667, 0.6667, 0.1233], ["C", 0.8333, 0.0, 0.1233], ["C", 0.6667, 0.1667, 0.1233], ["C", 0.8333, 0.5, 0.1233], ["C", 0.0, 0.8333, 0.1233], ["C", 0.0, 0.3333, 0.1233], ["Si", 0.1667, 0.6667, 0.1644], ["Si", 0.3333, 0.0, 0.1644], ["Si", 0.1667, 0.1667, 0.1644], ["Si", 0.3333, 0.5, 0.1644], ["Si", 0.5, 0.8333, 0.1644], ["Si", 0.5, 0.3333, 0.1644], ["Si", 0.6667, 0.6667, 0.1644], ["Si", 0.8333, 0.0, 0.1644], ["Si", 0.6667, 0.1667, 0.1644], ["Si", 0.8333, 0.5, 0.1644], ["Si", 0.0, 0.8333, 0.1644], ["Si", 0.0, 0.3333, 0.1644], ["C", 1.0, 0.5, 0.178], ["C", 0.1667, 0.8333, 0.178], ["C", 0.0, 0.0, 0.178], ["C", 0.1667, 0.3333, 0.178], ["C", 0.3333, 0.6667, 0.178], ["C", 0.3333, 0.1667, 0.178], ["C", 0.5, 0.5, 0.178], ["C", 0.6667, 0.8333, 0.178], ["C", 0.5, 1.0, 0.178], ["C", 0.6667, 0.3333, 0.178], ["C", 0.8333, 0.6667, 0.178], ["C", 0.8333, 0.1667, 0.178], ["Si", 1.0, 0.5, 0.2192], ["Si", 0.1667, 0.8333, 0.2192], ["Si", 0.0, 0.0, 0.2192], ["Si", 0.1667, 0.3333, 0.2192], ["Si", 0.3333, 0.6667, 0.2192], ["Si", 0.3333, 0.1667, 0.2192], ["Si", 0.5, 0.5, 0.2192], ["Si", 0.6667, 0.8333, 0.2192], ["Si", 0.5, 1.0, 0.2192], ["Si", 0.6667, 0.3333, 0.2192], ["Si", 0.8333, 0.6667, 0.2192], ["Si", 0.8333, 0.1667, 0.2192], ["C", 0.1667, 0.6667, 0.2329], ["C", 0.3333, 0.0, 0.2329], ["C", 0.1667, 0.1667, 0.2329], ["C", 0.3333, 0.5, 0.2329], ["C", 0.5, 0.8333, 0.2329], ["C", 0.5, 0.3333, 0.2329], ["C", 0.6667, 0.6667, 0.2329], ["C", 0.8333, 0.0, 0.2329], ["C", 0.6667, 0.1667, 0.2329], ["C", 0.8333, 0.5, 0.2329], ["C", 0.0, 0.8333, 0.2329], ["C", 0.0, 0.3333, 0.2329], ["H", 0.1667, 0.6667, 0.2562], ["H", 0.3333, 0.0, 0.2562], ["H", 0.1667, 0.1667, 0.2562], ["H", 0.3333, 0.5, 0.2562], ["H", 0.5, 0.8333, 0.2562], ["H", 0.5, 0.3333, 0.2562], ["H", 0.6667, 0.6667, 0.2562], ["H", 0.8333, 0.0, 0.2562], ["H", 0.6667, 0.1667, 0.2562], ["H", 0.8333, 0.5, 0.2562], ["H", 0.0, 0.8333, 0.2562], ["H", 0.0, 0.3333, 0.2562], ["O", 0.1393, 0.2988, 0.9648], ["O", 0.1552, 0.9929, 0.9208], ["O", 0.6751, 0.3251, 0.6325], ["O", 0.8318, 0.6692, 0.632], ["Zr", 0.9968, 0.7647, 0.9293], ["O", 0.4965, 0.4998, 0.6334], ["O", 0.3656, 0.5011, 0.6816], ["O", 0.8042, 0.4828, 0.7867], ["Sn", 0.5197, 0.6595, 0.9358], ["Zr", 0.173, 0.4849, 0.7003], ["Zr", 0.6803, 0.8394, 0.8566], ["O", 0.5443, 0.9726, 0.7374], ["O", 0.9058, 0.073, 0.9142], ["Sn", 0.9937, 0.0359, 0.8037], ["Sn", 0.4592, 0.081, 0.7178], ["O", 0.6364, 0.8146, 0.9057], ["O", 0.9428, 0.3106, 0.842], ["O", 0.1679, 0.1497, 0.685], ["Zr", 0.3723, 0.2586, 0.8464], ["O", 0.395, 0.4382, 0.8598], ["O", 0.9902, 0.9934, 0.6359], ["O", 0.6641, 0.8407, 0.9622], ["O", 0.4958, 0.3236, 0.8113], ["O", 0.3435, 0.9234, 0.7974], ["Sn", 0.6438, 0.9516, 0.7024], ["O", 0.1509, 0.7471, 0.8508], ["O", 0.6022, 0.3321, 0.8657], ["O", 0.5007, 0.4999, 0.9651], ["O", 0.5997, 0.5281, 0.9142], ["O", 0.4971, 0.0017, 0.9633], ["O", 0.3106, 0.3288, 0.9213], ["O", 0.4287, 0.2465, 0.7186], ["Sn", 0.3332, 0.9829, 0.9357], ["O", 0.1802, 0.3292, 0.6321], ["O", 0.6209, 0.8381, 0.8142], ["O", 0.9671, 0.6816, 0.7475], ["O", 0.4829, 0.9868, 0.6319], ["O", 0.3672, 0.6667, 0.9634], ["O", 0.1073, 0.5637, 0.7985], ["Sn", 0.1356, 0.79, 0.7179], ["O", 0.8968, 0.3159, 0.7491], ["O", 0.1586, 0.615, 0.7336], ["Sn", 0.954, 0.1666, 0.7449], ["Sn", 0.0437, 0.5258, 0.8388], ["O", 0.1521, 0.6693, 0.6798], ["O", 0.823, 0.1722, 0.9624], ["O", 0.8423, 0.0348, 0.7777], ["Zr", 0.7984, 0.2973, 0.6639], ["O", 0.1554, 0.816, 0.632], ["O", 0.004, 0.8476, 0.8028], ["O", 0.0382, 0.3547, 0.9054], ["Zr", 0.8937, 0.3717, 0.9315], ["O", 0.001, 0.5018, 0.9647], ["O", 0.4574, 0.172, 0.9124], ["Sn", 0.5237, 0.9489, 0.8126], ["O", 0.0028, 0.9962, 0.9646], ["O", 0.6553, 0.8246, 0.6313], ["O", 0.0106, 0.9959, 0.7262], ["Sn", 0.8198, 0.6909, 0.7767], ["O", 0.3434, 0.672, 0.6323], ["Sn", 0.3275, 0.8335, 0.6559], ["Zr", 0.562, 0.1162, 0.8773], ["O", 0.8564, 0.0848, 0.7047], ["O", 0.209, 0.5532, 0.8629], ["O", 0.4767, 0.8785, 0.8549], ["O", 0.1865, 0.1003, 0.8246], ["O", 0.2545, 0.9774, 0.7403], ["O", 0.7108, 0.8122, 0.6869], ["Zr", 0.6969, 0.0092, 0.9271], ["O", 0.3424, 0.1692, 0.9644], ["O", 0.7182, 0.2066, 0.9127], ["O", 0.4699, 0.942, 0.9084], ["O", 0.8535, 0.6809, 0.9635], ["O", 0.3411, 0.1779, 0.6318], ["Sn", 0.9386, 0.1741, 0.8722], ["O", 0.8889, 0.7697, 0.8963], ["O", 0.6283, 0.1296, 0.6884], ["O", 0.6855, 0.6616, 0.853], ["Sn", 0.7499, 0.5662, 0.8818], ["O", 0.1547, 0.3217, 0.7266], ["Zr", 0.3076, 0.3032, 0.6584], ["O", 0.6629, 0.3459, 0.9625], ["Sn", 0.9665, 0.6429, 0.6578], ["O", 0.1272, 0.1719, 0.7718], ["O", 0.9856, 0.4965, 0.6318], ["O", 0.1399, 0.209, 0.8769], ["Sn", 0.2518, 0.422, 0.889], ["O", 0.1756, 0.8479, 0.9654], ["Sn", 0.6899, 0.3624, 0.8218], ["Zr", 0.1071, 0.1475, 0.9324], ["O", 0.8298, 0.1723, 0.6333], ["O", 0.8297, 0.4804, 0.6818], ["Sn", 0.2009, 0.918, 0.8261], ["O", 0.8537, 0.5227, 0.8459], ["O", 0.8776, 0.5283, 0.9107], ["O", 0.4613, 0.7973, 0.6823], ["O", 0.1888, 0.7754, 0.9136], ["Sn", 0.497, 0.3408, 0.9373], ["Zr", 0.2156, 0.1571, 0.7323], ["Sn", 0.5294, 0.6757, 0.6595], ["O", 0.7207, 0.0475, 0.8763], ["Sn", 0.9898, 0.5138, 0.7634], ["O", 0.3581, 0.052, 0.8575], ["Zr", 0.9553, 0.9698, 0.6813], ["Zr", 0.3075, 0.7555, 0.8832], ["O", 0.3613, 0.6189, 0.9069], ["O", 0.3101, 0.9429, 0.6894], ["O", 0.636, 0.153, 0.8281], ["O", 0.89, 0.0029, 0.8427], ["O", 0.0042, 0.3585, 0.6809], ["O", 0.0004, 0.8055, 0.6871]]}, "definitions": "The barrier for holes is the channel's valence edge less the insulator's, and that for electrons is the insulator's conduction edge less the channel's. By our own rule, the glass's valence edge passes over one filled level for every 20 anions, which in oxides usually puts it 0.2 to 0.7 eV under the highest, and with nitrogen can put it further. Its conduction edge passes over up to as many empty levels that are spread over fewer than ten atoms.", "run_times": ["r²SCAN and HSE06 on the channel's crystal (8 atoms): 8 s on 16 vCPUs (Intel Xeon).", "melt, quench and vibrations of the glass with PET-MAD, 6 runs (105 atoms): 2,007 to 2,516 s each on 4 vCPUs (AMD EPYC).", "r²SCAN relaxation of the glass in the DFT code, 6 runs (105 atoms): 172 to 466 s each on 16 vCPUs (AMD EPYC, Intel Xeon).", "levels of the glass in the DFT code, once with HSE06 and twice with dielectric-dependent PBE0, 6 runs (105 atoms): 337 to 797 s each on 16 vCPUs (AMD EPYC, Intel Xeon).", "melt and quench of the insulator on the channel with PET-MAD, 10 runs (279 atoms): 1,041 to 1,678 s each on 16 vCPUs (AMD EPYC).", "r²SCAN relaxation of the stack in the DFT code, 10 runs (375 atoms): 223 to 740 s each on 16 vCPUs (Intel Xeon)."]}